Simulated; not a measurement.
{"formula": "Sr2YAlS5", "space_group": "Cmc2_1", "property": "lattice thermal conductivity", "of": {"temperature_K": 300}, "method": {"name": "the phonons' Boltzmann equation with three-phonon, four-phonon and isotope scattering, and wave-like tunnelling between branches, on forces from r²SCAN", "program": "The DFT code, phono3py 4.13 and FourPhonon 1.3, with our own scripts for the force constants", "known_error": "In our test of r²SCAN near 300 K on 44 crystals that are bonded in three dimensions, it lay typically 13% above single crystals' measured values and 50% above polycrystals', and one in ten was off by a factor of 2."}, "notes": ["The crystal is taken as perfectly ordered, and any mixing of its elements on one kind of site, as in a solid solution, would usually lower the conductivity, and greatly if their masses differ widely.", "The conductivity is a mean over directions, for the perfect lattice as it is at 0 K, whether or not that survives to this temperature.", "The force constants were fitted to the forces in 78 randomly displaced supercells, with Born charges found by perturbation theory with r²SCAN.", "The strongest bonds set the cubic forces' share, which says little of a loosely held atom.", "The carriers' medians are weighted by the heat that each mode carries, and that of the free path needn't be the product of the other two. These medians follow whichever modes still carry the heat, so more scattering can raise them.", "The carriers' speed along a direction is only its part that way, and the figures that name no direction are of the mean.", "Branches are counted from the lowest at each wavevector.", "The phonons' mesh has 390 wavevectors, and a listed mode's share of the heat is that of all its equivalent wavevectors together. The modes nearest Γ also stand for the longer waves that the mesh misses, so their shares, and those of the lowest frequencies, depend on the mesh.", "Tunnelling between branches is in the conductivity, and is left out of the shares of the heat and of the medians.", "An element's sites are numbered in the order in which the structure lists them.", "Wavevectors q are in the reciprocal axes of the conventional cell.", "The remaining notes are on the crystal's structure and ground state.", "The gap in r²SCAN is typically 20 to 30% too narrow, by our tests."], "values": {"conductivity_W_per_m_K": 2.4, "conductivity_by_axis_W_per_m_K": {"a": 4.2, "b": 1.3, "c": 1.6}, "isotopically_pure_conductivity_W_per_m_K": 2.4, "conductivity_in_100_nm_grains_W_per_m_K": 1.8, "conductivity_by_axis_within_one_100_nm_grain_W_per_m_K": {"a": 3.3, "b": 0.85, "c": 1.1}, "frequency_below_which_heat_is_carried_in_100_nm_grains_cm-1": {"50%": 69, "90%": 208}, "percent_of_heat_by_the_lowest_three_branches_in_100_nm_grains": 41, "lattice_thermal_diffusivity_mm2_per_s": 1.5, "isochoric_heat_capacity_MJ_per_m3_K": 1.57, "heat_carriers": {"median_free_path_nm": 19, "median_speed_km_per_s": 2.4, "median_lifetime_ps": 7.6, "percent_of_heat_capacity_that_carries_half_the_heat": 1.2}, "heat_carriers_along_the_best_direction": {"median_speed_km_per_s": 1.8, "median_lifetime_ps": 4.9, "percent_of_heat_capacity_that_carries_half_the_heat": 2.1}, "heat_carriers_along_the_worst_direction": {"median_speed_km_per_s": 2.2, "median_lifetime_ps": 16, "percent_of_heat_capacity_that_carries_half_the_heat": 0.13}, "frequency_below_which_heat_is_carried_cm-1": {"50%": 50, "90%": 160}, "percent_of_heat_by_frequency_cm-1": {"0 to 50": 50, "50 to 100": 25, "100 to 150": 13, "150 to 200": 4, "200 to 250": 2, "250 to 300": 1, "over 300": 5}, "percent_of_heat_by_branch": {"1": 17, "2": 17, "3": 19, "4": 5, "5": 4, "6": 2, "7 to 54": 35}, "modes_that_carry_the_most_heat": [{"branch": 3, "at": "q = (1/13, 0, 0)", "equivalent_wavevectors": 2, "frequency_cm-1": 38, "speed_km_per_s": 5.6, "lifetime_ps": 34, "percent_of_heat": 4.9}, {"branch": 2, "at": "q = (1/13, 1/3, 1/5)", "equivalent_wavevectors": 8, "frequency_cm-1": 31, "speed_km_per_s": 2.8, "lifetime_ps": 28, "percent_of_heat": 2.8}, {"branch": 2, "at": "q = (1/13, 0, 1/5)", "equivalent_wavevectors": 4, "frequency_cm-1": 24, "speed_km_per_s": 2.8, "lifetime_ps": 42, "percent_of_heat": 2.4}, {"branch": 3, "at": "q = (1/13, 1/3, 0)", "equivalent_wavevectors": 4, "frequency_cm-1": 47, "speed_km_per_s": 4.8, "lifetime_ps": 14, "percent_of_heat": 2.4}, {"branch": 3, "at": "q = (0, 0, 1/5)", "equivalent_wavevectors": 2, "frequency_cm-1": 23, "speed_km_per_s": 4.2, "lifetime_ps": 36, "percent_of_heat": 2.3}, {"branch": 3, "at": "q = (0, 1/3, 0)", "equivalent_wavevectors": 2, "frequency_cm-1": 26, "speed_km_per_s": 4.0, "lifetime_ps": 30, "percent_of_heat": 2.1}, {"branch": 3, "at": "q = (0, 1/3, 1/5)", "equivalent_wavevectors": 4, "frequency_cm-1": 37, "speed_km_per_s": 4.1, "lifetime_ps": 17, "percent_of_heat": 2.0}, {"branch": 1, "at": "q = (1/13, 0, 0)", "equivalent_wavevectors": 2, "frequency_cm-1": 20, "speed_km_per_s": 3.1, "lifetime_ps": 45, "percent_of_heat": 1.9}], "heat_capacity_weighted_anharmonic_linewidth_percent_of_frequency": 1.8, "cubic_forces_at_classical_thermal_displacements_percent_of_harmonic": 19, "four_phonon_percent_of_heat_carrying_phonons_scattering": 10, "tunnelling_percent_of_conductivity": 7}, "structure": {"cell": {"a": 3.943, "b": 17.657, "c": 12.423}, "sites": [["Sr", "4a", 0, 0.1146, 0], ["Sr", "4a", 0, 0.1262, 0.3548], ["Y", "4a", 0, 0.2066, 0.6523], ["Al", "4a", 0, 0.4437, 0.253], ["S", "4a", 0, 0.0427, 0.6549], ["S", "4a", 0, 0.2935, 0.0056], ["S", "4a", 0, 0.3196, 0.3066], ["S", "4a", 0, 0.3547, 0.6745], ["S", "4a", 0, 0.4975, 0.9086]], "relaxed_in": "r²SCAN", "starting_structure": "a calculated one from the Alexandria database"}, "ground_state": {"method": "r²SCAN", "program": "dft", "energy_above_hull_meV_per_atom": 20, "magnetic_order": "none"}, "notes_on_the_results": {"notes": ["The conductivity would be 12% higher without four-phonon scattering, and 2% lower in the relaxation-time approximation.", "Our own correction for the longest sound waves, which phono3py's mesh samples poorly, gives 13% of the conductivity.", "The grains' walls are taken to scatter every phonon. The conductivity in grains includes 0.17 W/(m K) of tunnelling, which was calculated again with the walls' scattering added to the modes' widths. The values by axis within one grain include tunnelling.", "Tunnelling isn't calculated again for the mean values without four-phonon scattering and with one isotope of each element, but is held at 0.17 W/(m K).", "By the fitted force constants, the lowest optical mode at Γ is 54 cm⁻¹, with 39% of its kinetic energy on S (17% on S1), 32% on Sr (17% on Sr1 and 15% on Sr2) and 23% on Y; and the lowest mode of the waves that double the cell, at q = (0, 0, 1/2), is 34 cm⁻¹, moving the atoms mostly along b, with 42% of its kinetic energy on Sr (22% on Sr2 and 20% on Sr1), 32% on S and 20% on Y. Under 40 cm⁻¹ the fit can be off by tens of cm⁻¹, and can hide a weak instability. A mode can be low because its atoms are heavy, so these shares needn't show which atom is held most loosely.", "A separate calculation of its harmonic spectrum, by frozen waves, found no imaginary mode at its own wavevectors."]}, "run_times": {"this_property": ["Drawing of randomly displaced supercells: 1 s on 4 vCPUs (AMD EPYC).", "r²SCAN single point, 82 runs: from 9 s (72 atoms, 4 k-points) to 41 s (90 atoms, 12 k-points) on 16 vCPUs (AMD EPYC), summing to 23 min.", "r²SCAN DFPT permittivity and Born charges with their ground state (18 atoms, 40 k-points, further k-points of its own for the field's response): 31 s on 16 vCPUs (AMD EPYC).", "phono3py and FourPhonon, phonon Boltzmann transport with three-phonon scattering and randomly sampled four-phonon processes, after a fit of force constants to given forces (18 atoms, 390 three-phonon q-points): 3.7 min on 16 vCPUs (AMD EPYC).", "Together these used 7.3 vCPU-hours."]}}